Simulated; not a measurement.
{"formula": "Mg6InGa", "space_group": "P4/mmm", "property": "electric field gradients and quadrupole couplings", "method": {"name": "r²SCAN", "program": "dft", "known_error": "In our tests on 74 crystals, 83 quadrupole couplings of various elements lay typically 10% from the measured ones, and within 25% four times in five, though small ones can be far off."}, "notes": ["Spin–orbit coupling is left out, which can move the gradients at and beside In. In our tests it moved some heavy elements' by next to nothing, and Bi's in Bi₂Se₃ by over half."], "caution": "Some of these results are doubtful; see the notes after them.", "values": {"sites": null}, "structure": {"cell": {"a": 4.392, "c": 8.772}, "sites": [["Mg", "1a", 0, 0, 0], ["Mg", "1b", 0, 0, 0.5], ["Mg", "4i", 0, 0.5, 0.259], ["In", "1c", 0.5, 0.5, 0], ["Ga", "1d", 0.5, 0.5, 0.5]], "relaxed_in": "r²SCAN", "starting_structure": "a calculated one from the Alexandria database"}, "ground_state": {"method": "r²SCAN", "program": "dft", "energy_above_hull_meV_per_atom": 21, "magnetic_order": "none"}, "notes_on_the_results": {"notes": ["The gradients are for atoms at rest. Vzz is the tensor's principal value of largest size, in 10²¹ V/m², and η its asymmetry. C_Q is the size of eQVzz/h, for ⁶⁹Ga, which has spin 3/2 and Q = +171 mb (Stone, IAEA, INDC(NDS)-0833, 2021). A site's number counts its element's sites in the structure's order. None is given as a value, since a gradient at Ga didn't settle.", "The gradient at Ga didn't settle, since its Vzz of about −0.09 changes by 0.06 on a coarser mesh of k-points.", "Vzz at other sites: Mg1 −0.09, Mg2 −0.40, Mg3 −0.21, In −0.05. Vzz at In is unsure, since it changes much with the k-points.", "At another element's site that isn't called unsure, a coarser mesh of k-points may change the gradient by up to a quarter, or by 0.04 × 10²¹ V/m² where it is small."]}, "run_times": {"this_property": ["r²SCAN single point with electric field gradients (8 atoms, 2,366 k-points): 10 s on 16 vCPUs (AMD EPYC).", "r²SCAN single point with electric field gradients (8 atoms, 1,000 k-points): 17 s on 4 vCPUs (AMD EPYC).", "Together these used 3.8 vCPU-minutes."]}}